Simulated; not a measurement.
{"material": "Pb(111) on HfO₂(001) (baddeleyite structure)", "family": "metal films on oxides and halides", "design": {"metal": "Pb(111)", "substrate": "HfO2(001)"}, "interface": "Pb(111) on HfO₂(001) (baddeleyite structure)", "metal_structure": "fcc", "model": "A clean film on a clean face, at 0 K. It is strained to a common cell with at least six of its atoms to a layer, and never to a smaller one or a multiple of that, even where the two lattices match, so it usually meets the face at many different sites. The work of adhesion is the work to part them, or twice the metal's surface energy if that is less. The contact angle follows from it by the Young–Dupré equation.", "method": "r²SCAN+rVV10 with PAW at 450 eV, in the DFT code. The learned potential PET-MAD searched for the face's reconstruction and the film's placing, and DFT relaxed the lowest that it found, with the ceramic's lower half held and the film's outer layers rigid. There is no dipole correction. Each material's crystal and surface energy, and an insulator's band edges, were calculated once beforehand, and aren't among this design's timed runs.", "check_against_measurements": {"summary": "The work of adhesion was compared with published wetting, mostly read at second hand (Harding 1970, Ogino 1973, Li 1992, Gladkikh 2015, and others). Nearly all is of liquid drops, whose works were divided by 0.78, the median ratio of the liquids' measured tensions to the calculated surface energies. On 46 pairs, changes were 0.73 J/m² off, against 0.84 for predicting none, but changes of substrate alone were no better than predicting none, and Fe, Co and Ni on silica came out about 1 J/m² too low. So the least change is supported only for a change of metal. A single contact angle, fitted to all pairs, does better, at 0.60. Pairs that reacted in the laboratory were left out, though some are allowed here, such as Ti on MgO. The angle was not scored, and the height and the barrier are unchecked. Three pairs that were found later, on Y₂O₃ and BaTiO₃, were missed by 0.4 to 0.6 J/m², and leave those figures nearly as they are. Only 16 of the listed crystals were compared, so the rest are unchecked, as are films of Sb, Bi and compounds.", "properties": {"work of adhesion": {"bar": "missed, with an error in a change of 0.73 J/m² where at most 0.45 was allowed, and 73% of signs right where 80% were needed", "least_change_taken_as_resolved": "0.8 J/m²"}}, "failed": {"a work of adhesion's change between two substrates": "an error in a change of 0.68 J/m², against a bar of 0.45 and 0.60 for predicting no change"}}, "work_of_adhesion_J_per_m2": 0.47, "work_to_part_J_per_m2": 0.47, "work_to_part_before_sides_relax_J_per_m2": 0.53, "work_to_part_by_PET_MAD_J_per_m2": 0.31, "given_back_as_sides_relax_J_per_m2": {"film": 0.02, "ceramic": 0.03}, "contact_angle_degrees": 89, "metal_surface_energy_J_per_m2": 0.47, "ceramic_surface_energy_mean_of_both_faces_J_per_m2": 2.01, "first_layer_above_highest_ceramic_atom_angstrom": 2.51, "first_layer_to_nearest_ceramic_atom": {"Pb–O": {"least_angstrom": 2.68, "mean_angstrom": 3.08, "film_atoms": 10, "film_atoms_near_the_least": 4, "near_means_within_angstrom": 0.35}, "Pb–Hf": {"least_angstrom": 3.51, "mean_angstrom": 3.82, "film_atoms": 10, "film_atoms_near_the_least": 4, "near_means_within_angstrom": 0.35}}, "in_the_top_angstrom_of_a_cell_of_the_bare_face": "2 O and 1 Hf", "area_angstrom2": 105.6, "film_principal_strains": [0.0638, -0.0659], "angle_as_laid_between_film_shortest_in_plane_bond_and_face_shortest_repeat_degrees": 8.3, "k_mesh": [4, 2, 1], "electron_barrier_with_HSE06_edges_eV": 1.51, "ceramic_HSE06_gap_on_its_mesh_eV": 5.71, "barrier_range_over_the_middle_atoms_eV": 0.55, "barrier_definition": "The bulk's HSE06 conduction edge, lined up on the electrostatic potential at the slab's middle atoms, less the slab's r²SCAN+rVV10 Fermi level. The range is the span of those atoms' line-ups. That span is between single sites of a thin, relaxed slab, and isn't the mean's error. In 173 test designs the innermost atoms alone moved the mean by at most about 0.25 eV.", "bulk_HSE06_and_r2SCAN_edges_seconds_on_16_CPUs": 60, "crystals": ["HfO₂ is indexed in P21/c, with a = 5.092 Å, b = 5.184 Å, c = 5.259 Å, β = 99.3°, as DFT relaxed it."], "structure_relaxed_by_PET_MAD": {"cell_angstrom": [[5.092, 5.184, 0.0], [-10.185, 10.368, 0.0], [0.0, 0.0, 32.295]], "elements": ["O", "O", "O", "O", "O", "O", "O", "O", "Hf", "Hf", "Hf", "Hf", "Hf", "Hf", "Hf", "Hf", "O", "O", "O", "O", "O", "O", "O", "O", "O", "O", "O", "O", "O", "O", "O", "O", "Hf", "Hf", "Hf", "Hf", "Hf", "Hf", "Hf", "Hf", "O", "O", "O", "O", "O", "O", "O", "O", "O", "O", "O", "O", "O", "O", "O", "O", "Hf", "Hf", "Hf", "Hf", "Hf", "Hf", "Hf", "Hf", "O", "O", "O", "O", "O", "O", "O", "O", "O", "O", "O", "O", "O", "O", "O", "O", "Hf", "Hf", "Hf", "Hf", "Hf", "Hf", "Hf", "Hf", "O", "O", "O", "O", "O", "O", "O", "O", "Pb", "Pb", "Pb", "Pb", "Pb", "Pb", "Pb", "Pb", "Pb", "Pb", "Pb", "Pb", "Pb", "Pb", "Pb", "Pb", "Pb", "Pb", "Pb", "Pb", "Pb", "Pb", "Pb", "Pb", "Pb", "Pb", "Pb", "Pb", "Pb", "Pb", "Pb", "Pb", "Pb", "Pb", "Pb", "Pb", "Pb", "Pb", "Pb", "Pb"], "positions_angstrom": [[-3.605, 6.698, 5.5], [-3.605, 11.882, 5.5], [1.488, 1.514, 5.5], [1.488, 6.698, 5.5], [-1.298, 9.35, 5.854], [-6.39, 9.35, 5.854], [3.794, 4.166, 5.854], [-1.298, 4.166, 5.854], [-4.824, 5.422, 6.414], [-4.824, 10.606, 6.414], [-9.917, 10.606, 6.414], [0.268, 5.422, 6.414], [-2.47, 7.946, 6.657], [-7.562, 7.946, 6.657], [2.623, 2.762, 6.657], [-2.47, 2.762, 6.657], [-0.964, 6.73, 7.155], [-6.056, 6.73, 7.155], [-6.056, 11.913, 7.155], [-0.964, 1.546, 7.155], [-4.054, 9.055, 7.583], [-4.054, 14.238, 7.583], [1.038, 3.871, 7.583], [1.038, 9.055, 7.583], [-3.684, 6.386, 8.057], [-3.684, 11.57, 8.057], [-8.776, 11.57, 8.057], [1.408, 6.386, 8.057], [-1.736, 8.692, 8.587], [-6.828, 8.692, 8.587], [3.356, 3.508, 8.587], [-1.736, 3.508, 8.587], [-0.063, 7.555, 8.974], [-5.155, 7.555, 8.974], [-5.155, 12.739, 8.974], [-0.063, 2.372, 8.974], [-2.92, 10.131, 9.362], [-8.012, 10.131, 9.362], [2.172, 4.947, 9.362], [-2.92, 4.947, 9.362], [-1.264, 6.111, 9.732], [-1.264, 11.295, 9.732], [-6.357, 11.295, 9.732], [3.828, 6.111, 9.732], [-4.505, 9.028, 10.377], [-4.505, 14.212, 10.377], [0.587, 3.844, 10.377], [0.587, 9.028, 10.377], [-4.032, 6.502, 10.722], [-4.031, 11.685, 10.718], [1.06, 1.319, 10.717], [1.057, 6.503, 10.72], [-2.144, 9.413, 11.236], [-7.238, 9.414, 11.23], [2.943, 4.232, 11.236], [-2.148, 4.232, 11.233], [-0.511, 5.398, 11.611], [-0.517, 10.591, 11.611], [-5.605, 10.586, 11.613], [4.581, 5.4, 11.609], [-3.366, 8.007, 12.002], [-3.365, 13.191, 12.001], [1.73, 2.819, 12.003], [1.725, 8.008, 11.998], [-1.698, 6.832, 12.444], [-1.691, 12.027, 12.432], [-6.792, 12.02, 12.435], [3.39, 6.843, 12.424], [-4.836, 9.145, 12.944], [-4.844, 14.331, 12.942], [0.249, 3.962, 12.951], [0.244, 9.148, 12.955], [-4.447, 6.496, 13.481], [-4.456, 11.672, 13.47], [0.629, 1.303, 13.467], [0.637, 6.487, 13.478], [-2.466, 8.834, 13.856], [-7.553, 8.845, 13.834], [2.625, 3.649, 13.851], [-2.462, 3.667, 13.839], [-0.945, 7.612, 14.293], [-6.038, 7.622, 14.302], [-6.046, 12.779, 14.308], [-0.958, 2.412, 14.285], [-3.664, 10.169, 14.618], [-8.775, 10.145, 14.607], [1.417, 4.962, 14.616], [-3.678, 4.972, 14.611], [-2.089, 6.213, 15.212], [-2.098, 11.416, 15.177], [-7.208, 11.392, 15.188], [2.981, 6.214, 15.169], [0.18, 8.836, 15.524], [-4.973, 8.916, 15.519], [-4.922, 14.015, 15.512], [0.137, 3.665, 15.528], [-3.015, 21.298, 18.112], [-5.539, 18.776, 18.042], [-9.312, 19.127, 18.072], [-6.908, 21.692, 17.937], [-10.292, 22.226, 18.084], [-13.878, 22.8, 18.018], [-7.7, 24.869, 18.125], [-11.176, 25.404, 17.934], [-4.655, 15.599, 18.123], [-2.123, 18.134, 18.158], [-1.458, 20.056, 20.904], [-4.023, 17.482, 20.937], [-7.553, 17.993, 20.924], [-5.001, 20.631, 20.864], [-8.616, 21.081, 20.916], [-12.184, 21.615, 20.839], [-6.103, 23.675, 20.941], [-9.632, 24.187, 20.818], [-13.175, 24.741, 20.849], [-10.63, 27.31, 20.868], [-4.669, 13.789, 23.935], [-2.123, 16.381, 23.935], [-5.688, 16.899, 23.935], [-3.142, 19.491, 23.935], [-6.706, 20.009, 23.935], [-10.271, 20.528, 23.935], [-4.16, 22.601, 23.935], [-7.725, 23.12, 23.935], [-11.289, 23.638, 23.935], [-8.743, 26.23, 23.935], [-2.632, 21.392, 26.795], [-5.179, 18.8, 26.795], [-8.743, 19.318, 26.795], [-6.197, 21.91, 26.795], [-9.762, 22.429, 26.795], [-13.326, 22.947, 26.795], [-7.216, 25.02, 26.795], [-10.78, 25.539, 26.795], [-4.16, 15.69, 26.795], [-1.614, 18.282, 26.795]]}, "structure_relaxed_by_DFT": {"cell_angstrom": [[5.092, 5.184, 0.0], [-10.185, 10.368, 0.0], [0.0, 0.0, 32.295]], "elements": ["O", "O", "O", "O", "O", "O", "O", "O", "Hf", "Hf", "Hf", "Hf", "Hf", "Hf", "Hf", "Hf", "O", "O", "O", "O", "O", "O", "O", "O", "O", "O", "O", "O", "O", "O", "O", "O", "Hf", "Hf", "Hf", "Hf", "Hf", "Hf", "Hf", "Hf", "O", "O", "O", "O", "O", "O", "O", "O", "O", "O", "O", "O", "O", "O", "O", "O", "Hf", "Hf", "Hf", "Hf", "Hf", "Hf", "Hf", "Hf", "O", "O", "O", "O", "O", "O", "O", "O", "O", "O", "O", "O", "O", "O", "O", "O", "Hf", "Hf", "Hf", "Hf", "Hf", "Hf", "Hf", "Hf", "O", "O", "O", "O", "O", "O", "O", "O", "Pb", "Pb", "Pb", "Pb", "Pb", "Pb", "Pb", "Pb", "Pb", "Pb", "Pb", "Pb", "Pb", "Pb", "Pb", "Pb", "Pb", "Pb", "Pb", "Pb", "Pb", "Pb", "Pb", "Pb", "Pb", "Pb", "Pb", "Pb", "Pb", "Pb", "Pb", "Pb", "Pb", "Pb", "Pb", "Pb", "Pb", "Pb", "Pb", "Pb"], "positions_angstrom": [[-3.605, 6.698, 5.5], [-3.605, 11.882, 5.5], [1.488, 1.514, 5.5], [1.488, 6.698, 5.5], [-1.298, 9.35, 5.854], [-6.39, 9.35, 5.854], [3.794, 4.166, 5.854], [-1.298, 4.166, 5.854], [-4.824, 5.422, 6.414], [-4.824, 10.606, 6.414], [-9.917, 10.606, 6.414], [0.268, 5.422, 6.414], [-2.47, 7.946, 6.657], [-7.562, 7.946, 6.657], [2.623, 2.762, 6.657], [-2.47, 2.762, 6.657], [-0.964, 6.73, 7.155], [-6.056, 6.73, 7.155], [-6.056, 11.913, 7.155], [-0.964, 1.546, 7.155], [-4.054, 9.055, 7.583], [-4.054, 14.238, 7.583], [1.038, 3.871, 7.583], [1.038, 9.055, 7.583], [-3.684, 6.386, 8.057], [-3.684, 11.57, 8.057], [-8.776, 11.57, 8.057], [1.408, 6.386, 8.057], [-1.736, 8.692, 8.587], [-6.828, 8.692, 8.587], [3.356, 3.508, 8.587], [-1.736, 3.508, 8.587], [-0.063, 7.555, 8.974], [-5.155, 7.555, 8.974], [-5.155, 12.739, 8.974], [-0.063, 2.372, 8.974], [-2.92, 10.131, 9.362], [-8.012, 10.131, 9.362], [2.172, 4.947, 9.362], [-2.92, 4.947, 9.362], [-1.264, 6.111, 9.732], [-1.264, 11.295, 9.732], [-6.357, 11.295, 9.732], [3.828, 6.111, 9.732], [-4.505, 9.028, 10.377], [-4.505, 14.212, 10.377], [0.587, 3.844, 10.377], [0.587, 9.028, 10.377], [-4.035, 6.511, 10.689], [-4.033, 11.693, 10.685], [1.057, 1.326, 10.687], [1.056, 6.511, 10.689], [-2.158, 9.44, 11.23], [-7.251, 9.438, 11.227], [2.93, 4.259, 11.232], [-2.16, 4.259, 11.229], [-0.507, 5.415, 11.631], [-0.511, 10.604, 11.628], [-5.599, 10.598, 11.63], [4.585, 5.416, 11.63], [-3.367, 8.012, 12.018], [-3.368, 13.196, 12.019], [1.728, 2.825, 12.019], [1.726, 8.013, 12.017], [-1.679, 6.875, 12.384], [-1.676, 12.062, 12.378], [-6.775, 12.057, 12.372], [3.413, 6.883, 12.368], [-4.849, 9.155, 12.928], [-4.858, 14.344, 12.927], [0.241, 3.977, 12.934], [0.238, 9.166, 12.933], [-4.444, 6.498, 13.433], [-4.452, 11.666, 13.413], [0.637, 1.301, 13.428], [0.643, 6.488, 13.433], [-2.488, 8.826, 13.85], [-7.582, 8.826, 13.838], [2.6, 3.629, 13.853], [-2.484, 3.651, 13.839], [-0.947, 7.614, 14.291], [-6.046, 7.618, 14.297], [-6.053, 12.77, 14.299], [-0.956, 2.417, 14.287], [-3.683, 10.164, 14.629], [-8.8, 10.136, 14.632], [1.4, 4.956, 14.633], [-3.688, 4.976, 14.62], [-2.068, 6.184, 15.116], [-2.094, 11.392, 15.1], [-7.176, 11.341, 15.105], [3.01, 6.178, 15.087], [0.172, 8.818, 15.478], [-4.994, 8.892, 15.49], [-4.922, 13.948, 15.474], [0.133, 3.633, 15.495], [-2.989, 21.27, 18.038], [-5.63, 18.661, 18.087], [-9.189, 19.13, 18.027], [-6.718, 21.712, 17.938], [-10.151, 22.222, 18.012], [-13.88, 22.74, 17.904], [-7.557, 24.87, 18.048], [-11.142, 25.391, 17.806], [-4.417, 15.64, 18.057], [-2.039, 18.163, 18.118], [-1.343, 20.083, 20.775], [-3.906, 17.519, 20.862], [-7.548, 17.993, 20.896], [-4.972, 20.614, 20.803], [-8.489, 21.138, 20.804], [-12.177, 21.626, 20.687], [-5.993, 23.718, 20.864], [-9.599, 24.21, 20.687], [-13.047, 24.774, 20.795], [-10.52, 27.35, 20.808], [-4.759, 13.783, 23.734], [-2.213, 16.375, 23.734], [-5.777, 16.893, 23.734], [-3.231, 19.485, 23.734], [-6.796, 20.003, 23.734], [-10.36, 20.522, 23.734], [-4.25, 22.595, 23.734], [-7.814, 23.114, 23.734], [-11.379, 23.632, 23.734], [-8.833, 26.224, 23.734], [-2.722, 21.386, 26.594], [-5.268, 18.794, 26.594], [-8.833, 19.312, 26.594], [-6.286, 21.904, 26.594], [-9.851, 22.422, 26.594], [-13.416, 22.941, 26.594], [-7.305, 25.014, 26.594], [-10.87, 25.533, 26.594], [-4.25, 15.683, 26.594], [-1.703, 18.275, 26.594]]}, "run_times": ["search of a film's placings with PET-MAD (136 atoms): 92 s on 16 vCPUs (AMD EPYC).", "r²SCAN+rVV10 relaxation of a slab, 5 runs (40 to 136 atoms): 86 to 733 s each on 16 vCPUs (AMD EPYC, Intel Xeon).", "r²SCAN+rVV10 levels of a slab (136 atoms): 260 s on 16 vCPUs (Intel Xeon)."]}